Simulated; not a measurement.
{"formula": "CsEr2Cu3Se5", "space_group": "Cmcm", "property": "band gap under pressure", "method": {"name": "r²SCAN, from cells of slightly less and more volume with the shape and atoms relaxed, at 0 K", "program": "our DFT code", "known_error": "In our tests of r²SCAN on nine mostly stiff crystals without moments, the gap's dE/d ln V was on average 1.0 eV from the measured one and its dE/dP 7 meV per GPa, though a soft crystal's error per GPa can be many times that; none of those tests used our PAW files with 4f in the core."}, "notes": ["With 4f held in the core, the band edges are those of the other electrons, and the real crystal may have a 4f level between them.", "The remaining notes are on the crystal's structure and ground state.", "Er is calculated as trivalent, with its 4f electrons held in the core, so their moment and levels are left out. Its PAW file is pslibrary's, regenerated with an added f projector that was set by agreement with VASP.", "r²SCAN puts Cu's and Ag's filled d levels too high, so such a compound's gap is typically 0.6 to 1.1 eV too narrow, and can close."], "caution": "Some of these results are doubtful; see the notes after them.", "structure": {"cell": {"a": 4.09, "b": 14.577, "c": 17.254}, "sites": [["Cs", "4c", 0, 0.0609, 0.25], ["Er", "8f", 0, 0.1932, 0.5919], ["Cu", "4c", 0, 0.344, 0.25], ["Cu", "8f", 0, 0.4184, 0.5316], ["Se", "4c", 0, 0.7628, 0.25], ["Se", "8f", 0, 0.1683, 0.0689], ["Se", "8f", 0, 0.4372, 0.1121]], "relaxed_in": "r²SCAN", "starting_structure": "a measured one from the Crystallography Open Database"}, "values": {"gap_slope_with_pressure_meV_per_GPa": -43.0, "gap_slope_with_log_volume_eV": 2.2, "least_direct_gap_slope_with_log_volume_eV": 0.24, "hydrostatic_bulk_modulus_GPa": 51.2}, "ground_state": {"method": "r²SCAN", "program": "our DFT code", "energy_above_hull_meV_per_atom": 6, "band_gap_eV": 1.52, "magnetic_order_without_4f_moments": "none"}, "notes_on_the_results": {"notes": ["With 2% less and more volume (steps of 0.02 in ln V), and the shape and atoms relaxed, the pressure changes by +1.08 and −0.97 GPa, which is a bulk modulus of 51.2 GPa. Each 1% of volume changes a by 0.29%, b by 0.32% and c by 0.39%.", "The r²SCAN gap changes by −44 meV when squeezed and by +44 meV when stretched, so dE/d ln V is 2.20 eV and dE/dP is −43.0 meV per GPa.", "The least direct gap changes by −5 meV when squeezed and by +5 meV when stretched, so its dE/d ln V is 0.24 eV and its dE/dP is −4.8 meV per GPa.", "Its elastic constants didn't settle whether the structure is mechanically stable, and these results are for it with its symmetry kept.", "A slope of under 1 eV in the volume is within the method's error, so even its sign is unsure."]}, "run_times": {"this_property": ["Our DFT code, r²SCAN relaxation in a fixed cell, 6 runs (22 atoms, 96 k-points): from 47 s (3 steps) to 1.9 min (5 steps) on 16 vCPUs (Intel Xeon), summing to 7.3 min.", "Our DFT code, r²SCAN single point with band energies, 3 runs (22 atoms, 20 k-points, bands at 32 k-points): 10 to 20 s each on 16 vCPUs, summing to 49 s.", "Together these used 2.2 vCPU-hours."]}}